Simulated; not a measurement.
{"formula": "Fr3CmSb2O6", "space_group": "P-3m1", "property": "relaxed structure and formation energy", "method": {"name": "r²SCAN", "program": "dft", "known_error": "On compounds of Pa to Cm in our tests, with or without rVV10, it missed over 50 measured formation enthalpies by 0.07 to 0.08 eV per atom and 147 volumes by 2.2% on average."}, "notes": ["DFT took every step of the relaxation. No distortion of lower symmetry was looked for, except any that an order of spins or orbitals brings, so the crystal may be unstable against one.", "The values with spin–orbit coupling rest on a further run, with no atom moved and the spins started along c. All the others leave it out. With Pa to Cm we haven't tested the coupling's effect on the formation energy against measurement, and it can differ much between functionals and between programs.", "The hull is built from a list of measured and predicted phases of these elements, in the same method. Most of those were relaxed by a learned potential and then loosely by DFT, which in a few left the potential's cell as it was.", "The density takes Cm's mass number as 247.", "A label such as Fr1 counts that element's sites, in the structure's order.", "Our list of phases has no other structure of this formula, so none was compared.", "Nearly all the compounds of Cm and Fr from which the hull is built are copies of like elements' compounds, so a missing competing phase is likelier than usual.", "Francium and curium have no stable isotopes, so this crystal is radioactive.", "Its gap is called direct or indirect in the zone of the magnetic cell, which is twice as large as the crystal's primitive cell and folds its bands.", "The gap in r²SCAN is typically 20 to 30% too narrow, by our tests.", "With spin–orbit coupling a gap in r²SCAN is usually too narrow, so it needn't be nearer the real one than the gap without.", "r²SCAN can choose the wrong magnetic order, or give one to a crystal that really has none."], "caution": "Some of these results are doubtful; see the notes after them.", "values": {"formation_energy_eV_per_atom": -2.009, "energy_above_hull_meV_per_atom": 0, "band_gap_eV": 2.79, "gap_is_direct": false, "least_direct_gap_eV": 2.89, "density_g_per_cm3": 7.27, "volume_Å3_per_atom": 23.9, "magnetic_order": "antiferromagnetic", "kind_of_order_is_decided_in_this_method": true, "net_moment_μB_per_formula_unit": 0.0, "formation_energy_with_spin_orbit_eV_per_atom": -2.0, "band_gap_with_spin_orbit_eV": 2.48, "dimensions_of_bonding": 3, "is_polar": false, "nearest_neighbours_Å": {"Sb–O": 1.95, "Cm–O": 2.38, "Fr–O": 3.2}, "neighbours": {"Fr1": "6 O at 3.34 Å", "Fr2": "9 O (6 at 3.20 and 3 at 3.30 Å)", "Cm": "6 O at 2.38 Å [CmO₆ octahedron]", "Sb": "3 O at 1.95 Å [SbO₃ trigonal pyramid]", "O": "1 Sb at 1.95 Å, 1 Cm at 2.38 Å and 4 Fr (2 at 3.20, 1 at 3.30 and 1 at 3.34 Å)"}, "shortest_distances_of_other_pairs_Å": {"Fr–Sb": 3.69, "Fr–Cm": 3.97}, "lowest_mixture_of_other_formulas": [{"formula": "Fr4Sb2O5", "space_group": "Cm", "share_of_atoms": 0.655, "formation_energy_eV_per_atom": -1.578, "structure_is_by_analogy": true}, {"formula": "Cm3SbO7", "space_group": "Cmcm", "share_of_atoms": 0.306, "formation_energy_eV_per_atom": -3.004, "structure_is_by_analogy": true}, {"formula": "FrSb2", "space_group": "C2/m", "share_of_atoms": 0.024, "formation_energy_eV_per_atom": -0.417, "structure_is_by_analogy": true}, {"formula": "FrSbO2", "space_group": "C2/c", "share_of_atoms": 0.016, "formation_energy_eV_per_atom": -1.589, "structure_is_by_analogy": true}], "energy_above_that_mixture_meV_per_atom": -22}, "structure": {"cell": {"a": 6.398, "c": 8.09}, "sites": [["Fr", "1a", 0, 0, 0], ["Fr", "2d", "1/3", "2/3", 0.32], ["Cm", "1b", 0, 0, 0.5], ["Sb", "2d", "1/3", "2/3", 0.7758], ["O", "6i", 0.1769, 0.8231, 0.6663]], "relaxed_in": "r²SCAN", "before_relaxation": {"source": "a guess, made by putting other elements into another crystal's structure, with its cell estimated from like compounds, by learned potentials and a fit to DFT's volumes", "space_group": "P-3m1", "cell": {"a": 6.488, "c": 8.13}, "sites": [["Fr", "1a", 0, 0, 0], ["Fr", "2d", "1/3", "2/3", 0.3299], ["Cm", "1b", 0, 0, 0.5], ["Sb", "2d", "1/3", "2/3", 0.7848], ["O", "6i", 0.1758, 0.8242, 0.673]]}}, "notes_on_the_results": {"notes": ["Through its 6 O, Cm shares corners with 6 Sb. Through its 3 O, Sb shares corners with 3 Cm. That count leaves out Fr.", "The formation energy is relative to bcc Fr (a calculated form, as the solid has never been made), antiferromagnetic distorted double hcp Cm, rhombohedral Sb and O₂ molecules.", "The relaxed crystal is itself among the listed phases, one built by analogy with a form of Cs₃NdSb₂O₆.", "Its band edges weren't searched for again with spin–orbit coupling, so its gap with that may be too wide."]}, "run_times": {"relaxation_and_ground_state": ["r²SCAN single point, 6 runs (spin-polarised): from 24 s (12 atoms, 18 k-points, light settings) to 99 s (12 atoms, 144 k-points) on 4 vCPUs (Intel Xeon), summing to 4.8 min.", "r²SCAN single point, 3 runs (24 atoms, spin-polarised): from 15 s (24 k-points, light settings) to 51 s (72 k-points) on 16 vCPUs (Intel Xeon), summing to 83 s.", "r²SCAN relaxation (12 atoms, 36 k-points, spin-polarised, 6 steps): 68 s on 16 vCPUs (Intel Xeon).", "r²SCAN single point with band energies, 3 runs (24 atoms, spin-polarised): from 35 s (12 k-points, bands at 10 k-points) to 85 s (72 k-points, bands at 62 k-points) on 16 vCPUs, summing to 3.0 min.", "r²SCAN+SOC single point with band energies (24 atoms, 12 k-points, bands at 10 k-points): 5.3 min on 16 vCPUs (Intel Xeon).", "Together these used 3.2 vCPU-hours."]}}